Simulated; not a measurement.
{"title": "Selective deposition: binding and first reactions of Ru(tmm)(CO)₃ [tricarbonyl(trimethylenemethane)ruthenium] on α-cristobalite SiO₂(101) with 4.9 OCH₃ per nm²", "notation": "A star marks what is bound to the surface. tmm is trimethylenemethane and CO is carbonyl.", "series": [{"series": "Selective deposition: Ru(tmm)(CO)₃ [tricarbonyl(trimethylenemethane)ruthenium] on each surface", "what_changes": "the surface"}, {"series": "Selective deposition: each precursor on α-cristobalite SiO₂(101) with 4.9 OCH₃ per nm²", "what_changes": "the precursor"}], "method": {"slab": "The slab was cut from the bulk crystal, with two sheets of tetrahedra. Its lowest layers are held at the bulk's places, and their cut bonds are capped with H. Its top was annealed with the learned potential PET-MAD-S 1.6, and r²SCAN+rVV10 then chose among several forms. For this record DFT relaxed all but the 40 held atoms of the slab's 136 (Si₃₂C₈H₃₂O₆₄), in a periodic cell of 12.86 by 12.86 Å at 99° (1.63 nm²) that is 30 Å high.", "dft": "Plane-wave PAW DFT, with a cutoff of 540 eV (around which the plane waves fade out), the Γ point alone, Gaussian smearing of 0.01 eV and a dipole correction. Each gas is one molecule in a box, at the same cutoff. Structures were converged on r²SCAN+rVV10's own forces, to 0.03 eV/Å unless a doubt says otherwise, by our optimiser, in which a learned potential only chooses the next point. Each energy is then a single point with a search for lower electronic states, magnetic ones included. The values in HSE06-D3(BJ), optB88-vdW, rev-vdW-DF2 and ωB97M-V are such single points on r²SCAN+rVV10's structures, and not those methods' own minima or saddles.", "search_for_poses": "Poses of the whole molecule were proposed by the learned potential PET-MAD-S 1.6.0 and another learned potential, from 240 starts and by brief heating. DFT relaxed 7 of the lowest. The bound state is the lowest that stayed whole, of those and of the reactions' own starts, and a lower one may exist.", "search_for_reactions": "The sorts of reaction were chosen by rule, from the molecule's groups and the face's sites. Each was searched with the potential PET-MAD (PET-MAD-S 1.6, learned from r²SCAN without spin), with D3(BJ) added, from many docked starts at a few sites of each kind and from the lowest poses, by climbing from half-made bonds and by driving them. A second search with a learned potential proposed further paths. DFT followed the likeliest paths of the likeliest sorts, going by their tops and by how firmly their products are held. A product is its own path's, and a lower one may lie at another site. A saddle has a negative curvature in DFT, and was followed down on both sides. No barrier was searched for between the gas, the bound state and a path's own start. A lower path, or another reaction altogether, may exist.", "warnings": "The optimiser's points go through the program's interface for dynamics, which can warn of a trajectory's energy whenever the search jumps to an unrelated structure. A real change of electronic state at a given structure shows against its single point, and is then listed as a doubt.", "states": "All of these are r²SCAN+rVV10's, unless a key names another method. An atom's number is its place in the cell, and a bonded neighbour is any atom within about 1.3 times the sum of the covalent radii, which at a saddle can be a mere contact. Energies count from the surface before the step, with any arriving gas far away. An imaginary wavenumber is from DFT's curvature along a direction that the optimiser's model gave, so its size is a lower limit. A slab's gap and edges are those of the whole thin slab at its k-points, surface states and underside included, so they aren't the material's own. Where a molecule has no bound empty level, its LUMO is a state of its box. The dipole is the whole cell's, and is positive where its positive end is on top. Lists of vibrations hold the other atoms still, and so can give a smaller imaginary one. Positions are those of the molecule and the atoms that hold it, with the vacuum along +z."}, "known_errors": ["This method's transition states missed our check against measurements: r²SCAN+rVV10 put 18 of 19, mostly of small molecules on silicon and metals, lower against the gas than experiments do, and was off by 0.38 eV on average (76% of their mean size, or 3.7 decades in a rate at 250 °C), and rev-vdW-DF2 by 0.30 eV (59%). A second check judged r²SCAN+rVV10's mean errors by pass marks that we fixed beforehand. Its measurements are mostly of small molecules, and its desorptions mostly of weakly bound ones, near 200 K. The 55 free-energy barriers to desorption from metals were 22% off, mostly too high, which passes, but is no better than guessing one value for all (rev-vdW-DF2 was 30% off, mostly too low, and misses). Without Au and Ag r²SCAN+rVV10's error is 32%, which would miss. The 31 on bare oxides and graphite were 18% off, which passes (rev-vdW-DF2 was 29% off, and misses). The 20 prefactors of desorption were 1.5 decades off, mostly too high, which only just passes, but is no better than guessing one value for all. The 16 free-energy barriers to a first reaction on metals were 26% off, mostly too low, which misses (rev-vdW-DF2 was 26% off, mostly too low, and misses). The 14 free-energy barriers to a layer's decomposition on metals were 51% off, mostly too high, which misses, and is no better than guessing one value for all (rev-vdW-DF2 was 50% off, and misses). The worst was four times too high, in a perfect layer that left its fragments no free site, and 3 more layers gave no value. The 10 chances that a precursor reacts at a collision were 4.2 decades off, too high in 8, which misses, and is no better than guessing one value for all (rev-vdW-DF2 was 4.0 decades off, too high in 8, and misses). About half of those references are our estimates from the dose that saturates a face, whereas the calculation is for its best site. The 12 chances that H₂ or CH₄ reacts at a collision with a metal were 1.6 decades off, too high in 12, which passes (rev-vdW-DF2 was 1.0 decades off, too high in 10, and passes). The 43 full layers' densities were 27% off, which misses. On metals the outcome was right for 42 of 43 molecules that react on heating, and 18 of 27 that leave whole, which misses. Another 5 of its slowest cases hadn't ended. No rate was checked for a precursor of Mo, Ru or Hf, on a native oxide, or for any precursor on a layer.", "In r²SCAN+rVV10, 39 bound states moved by 0.02 eV on average (1% of the binding), and by 0.2 eV at most. The tops of 34 fastest reactions moved by 0.11 eV (11% of the barrier): four were lower by 0.1 to 0.5 eV, and three were higher, the worst by 0.8 and 1.2 eV. Once a slower reaction's top fell by 0.5 eV, which made it the fastest. Both searches share their potentials and their rules for sites, so they can miss the same path.", "Outside the rates, energies are electronic ones, extrapolated to no smearing, with no zero-point, thermal or entropy terms and no spin–orbit coupling. They hold for this slab and coverage, and the slab's size wasn't varied for this case.", "The face is one ideal slab, without steps, defects or impurities other than any that its description names, and it carries one such molecule in each cell.", "These are calculated steps on ideal slabs, and no forecast of whether or where a film grows, even where the methods agree. A rule that we built on such steps called 22 of 50 published cases of selective deposition rightly (44%), where always saying “no selectivity” gets 25."], "binding": {"value": {"quantity": "adsorption energy, which is negative where it binds. With its sign turned it's the barrier to desorption, if none lies in the way of adsorption", "eV": {"r²SCAN+rVV10": -0.53, "HSE06-D3(BJ)": -0.52, "optB88-vdW": -0.66, "rev-vdW-DF2": -0.42, "ωB97M-V": -0.56}, "agreement": "The slab's 5 methods with dispersion agree on the sign, and span 0.24 eV, or 45% of r²SCAN+rVV10's value."}, "relaxed_poses_above_the_lowest_in_r²SCAN+rVV10_eV": "0.00, 0.00, 0.00, 0.03, 0.03, 0.51 (it reacted), 0.76 (it reacted). These are the relaxations' own energies, before any search for a lower magnetic state.", "held_by": "no bond or hydrogen bond, going by distances", "shortest_distances_Å": {"its H to the face's Si": 3.05}, "states": {"the surface alone": {"bonded_neighbours_Å": {"Si62": "O66 1.61, O86 1.61, O71 1.62, O46 1.62", "H107": "C101 1.09"}, "bader_charges_e": {"Si62": 3.36, "H107": 0.03}, "gap_eV": {"r²SCAN+rVV10": 6.26, "HSE06-D3(BJ)": 7.03}, "band_edges_from_the_vacuum_eV": {"r²SCAN+rVV10": {"highest_filled": -6.72, "lowest_empty": -0.47}, "HSE06-D3(BJ)": {"highest_filled": -7.58, "lowest_empty": -0.55}}, "dipole_e_Å": 0.75}, "the free molecule": {"bonded_neighbours_Å": {"Ru137": "C150 1.91, C148 1.91, C152 1.91, C139 2.08, C138 2.24, C141 2.24, C140 2.24", "C138": "H143 1.08, H142 1.08, C139 1.43, Ru137 2.24", "H146": "C141 1.08"}, "bader_charges_e": {"Ru137": 0.9, "C138": -0.15, "H146": 0.03}, "homo_lumo_gap_eV": {"r²SCAN+rVV10": 5.03, "HSE06-D3(BJ)": 5.85}}, "the bound molecule": {"bonded_neighbours_Å": {"Si62": "O71 1.61, O66 1.61, O86 1.62, O46 1.62", "H107": "C101 1.09", "Ru137": "C150 1.91, C152 1.91, C148 1.92, C139 2.08, C138 2.24, C141 2.25, C140 2.26", "C138": "H143 1.08, H142 1.08, C139 1.43, Ru137 2.24", "H146": "C141 1.08"}, "bader_charges_e": {"Si62": 3.36, "H107": 0.01, "Ru137": 0.89, "C138": -0.16, "H146": 0.04, "sum over the atoms from the gas": 0.0}, "gap_eV": {"r²SCAN+rVV10": 4.83, "HSE06-D3(BJ)": 5.66}, "dipole_e_Å": 0.31}}, "vibrations": {"method": "r²SCAN+rVV10, harmonic, with imaginary wavenumbers written as negative", "moving_atoms": "C7H6O3Ru", "zero_point_energy_less_the_reactants_eV": 0.02, "wavenumbers_per_cm": [3231, 3220, 3212, 3133, 3123, 3117, 2105, 2040, 2028, 1504, 1493, 1488, 1371, 1367, 1048, 1045, 998, 967, 935, 916, 903, 835, 827, 797, 774, 569, 557, 552, 487, 484, 475, 471, 469, 441, 436, 433, 395, 361, 343, 113, 108, 102, 90, 81, 75, 53, 40, 35, 30, 23, 17]}, "positions_Å": "O46 5.21 4.31 10.34; Si62 5.80 4.49 11.84; O66 7.27 3.82 11.98; O71 5.93 6.04 12.25; O86 4.80 3.72 12.84; C101 4.02 8.43 14.66; H107 4.37 8.48 15.69; Ru137 6.32 4.68 17.71; C138 5.61 6.77 17.33; C139 5.25 5.82 16.32; C140 4.29 4.84 16.72; C141 6.35 5.32 15.55; H142 6.41 7.47 17.11; H143 4.85 7.11 18.02; H144 4.06 4.03 16.04; H145 3.51 5.13 17.41; H146 6.17 4.50 14.87; H147 7.15 5.99 15.28; C148 5.69 4.53 19.51; O149 5.28 4.47 20.58; C150 8.12 5.16 18.10; O151 9.20 5.49 18.31; C152 6.64 2.82 17.42; O153 6.85 1.71 17.22"}, "reactions": [{"sort": "loss of its CO to the gas", "equation": "Ru(tmm)(CO)₃ → Ru(tmm)(CO)₂* + CO", "reacting_bonds": {"where_the_path's_search_began": "at an O atom bonded to one C and one Si", "bonds_to_form": ["Ru137–O119"], "bonds_to_break": ["Ru137–C148"]}, "outcome": "One saddle was found on the path.", "values": [{"quantity": "barrier, from the bound molecule to the highest saddle", "eV": {"r²SCAN+rVV10": 1.8, "HSE06-D3(BJ)": 1.88, "optB88-vdW": 1.75, "rev-vdW-DF2": 1.88, "ωB97M-V": 1.67}, "agreement": "The slab's 5 methods with dispersion span 0.21 eV, or 12% of r²SCAN+rVV10's value."}, {"quantity": "energy of the highest saddle, from the reactants apart", "eV": {"r²SCAN+rVV10": 1.28, "HSE06-D3(BJ)": 1.37, "optB88-vdW": 1.09, "rev-vdW-DF2": 1.47, "ωB97M-V": 1.11}, "agreement": "The slab's 5 methods with dispersion agree on the sign, and span 0.38 eV, or 30% of r²SCAN+rVV10's value."}, {"quantity": "reaction energy with all the products on the surface, from the reactants apart", "eV": {"r²SCAN+rVV10": 0.96, "HSE06-D3(BJ)": 1.01, "optB88-vdW": 0.8, "rev-vdW-DF2": 1.19, "ωB97M-V": 0.64}, "agreement": "The slab's 5 methods with dispersion agree on the sign, and span 0.55 eV, or 57% of r²SCAN+rVV10's value."}, {"quantity": "reaction energy with the by-product in the gas, from the reactants apart", "eV": {"r²SCAN+rVV10": 1.12, "HSE06-D3(BJ)": 1.13, "optB88-vdW": 1.0, "rev-vdW-DF2": 1.29, "ωB97M-V": 0.81}, "agreement": "The slab's 5 methods with dispersion agree on the sign, and span 0.48 eV, or 43% of r²SCAN+rVV10's value."}, {"quantity": "desorption energy of the by-product, which includes the surface's relaxation afterwards, with no barrier searched for", "eV": {"r²SCAN+rVV10": 0.16, "HSE06-D3(BJ)": 0.12, "optB88-vdW": 0.2, "rev-vdW-DF2": 0.1, "ωB97M-V": 0.17}, "agreement": "The slab's 5 methods with dispersion agree on the sign, and span 0.10 eV, or 62% of r²SCAN+rVV10's value."}], "states": [{"state": "the path's start", "is": "a minimum", "energy_eV": -0.43, "lengths_Å": {"Ru137–O119": 3.85, "Ru137–C148": 1.91}, "bonded_neighbours_Å": {"O119": "C123 1.42, Si83 1.61", "Ru137": "C152 1.91, C150 1.91, C148 1.91, C139 2.08, C138 2.24, C141 2.24, C140 2.25", "C148": "O149 1.14, Ru137 1.91"}, "bader_charges_e": {"O119": -1.43, "Ru137": 0.9, "C148": 1.02, "sum over the atoms from the gas": -0.01}, "gap_eV": {"r²SCAN+rVV10": 4.86, "HSE06-D3(BJ)": 5.7}, "dipole_e_Å": 0.44}, {"state": "the saddle", "is": "a saddle", "energy_eV": 1.28, "lengths_Å": {"Ru137–O119": 2.7, "Ru137–C148": 2.72}, "angles_deg": {"C148–Ru137–O119": 67}, "imaginary_wavenumber_per_cm": 110, "bonded_neighbours_Å": {"O119": "C123 1.43, Si83 1.63", "Ru137": "C152 1.87, C150 1.88, C139 2.07, C141 2.13, C140 2.26, C138 2.30", "C148": "O149 1.13"}, "bader_charges_e": {"O119": -1.41, "Ru137": 0.89, "C148": 1.13}, "gap_eV": {"r²SCAN+rVV10": 2.95, "HSE06-D3(BJ)": 3.84}, "dipole_e_Å": 0.15}, {"state": "the path's end", "is": "a minimum", "energy_eV": 0.96, "lengths_Å": {"Ru137–O119": 2.33, "Ru137–C148": 3.92}, "bonded_neighbours_Å": {"O119": "C123 1.44, Si83 1.65, Ru137 2.33", "Ru137": "C152 1.87, C150 1.88, C139 2.06, C141 2.15, C140 2.24, C138 2.27, O119 2.33", "C148": "O149 1.13"}, "bader_charges_e": {"O119": -1.39, "Ru137": 0.91, "C148": 1.2}, "gap_eV": {"r²SCAN+rVV10": 3.62, "HSE06-D3(BJ)": 4.57}, "dipole_e_Å": 0.01}, {"state": "the surface after the step", "is": "a minimum", "lengths_Å": {"Ru137–O119": 2.32}, "bonded_neighbours_Å": {"O119": "C123 1.44, Si83 1.65, Ru137 2.32", "Ru137": "C152 1.87, C150 1.88, C139 2.06, C141 2.15, C140 2.24, C138 2.27, O119 2.32"}, "bader_charges_e": {"O119": -1.39, "Ru137": 0.91}, "gap_eV": {"r²SCAN+rVV10": 3.71, "HSE06-D3(BJ)": 4.65}, "band_edges_from_the_vacuum_eV": {"r²SCAN+rVV10": {"highest_filled": -5.74, "lowest_empty": -2.03}, "HSE06-D3(BJ)": {"highest_filled": -6.24, "lowest_empty": -1.58}}, "dipole_e_Å": 0.0}, {"state": "the leaving gas", "is": "a molecule of CO", "bonded_neighbours_Å": {"C148": "O149 1.13"}, "bader_charges_e": {"C148": 1.21}, "homo_lumo_gap_eV": {"r²SCAN+rVV10": 7.82, "HSE06-D3(BJ)": 9.19}}], "vibrations_at_its_top": {"method": "r²SCAN+rVV10, harmonic, with imaginary wavenumbers written as negative", "moving_atoms": "C7H6O3Ru", "zero_point_energy_less_the_reactants_eV": -0.03, "wavenumbers_per_cm": [3222, 3220, 3203, 3124, 3121, 3112, 2100, 2037, 1981, 1504, 1500, 1485, 1383, 1356, 1051, 1043, 1014, 968, 958, 902, 864, 852, 807, 776, 751, 589, 567, 524, 504, 494, 475, 468, 439, 417, 346, 304, 267, 211, 126, 124, 115, 107, 96, 87, 85, 68, 62, 42, 37, 26, -119]}, "positions_Å": {"the saddle": "Si83 9.02 9.06 12.85; O119 8.89 8.52 14.38; C123 7.87 7.58 14.72; Ru137 10.20 9.32 16.61; C138 11.71 10.95 16.04; C139 12.22 9.69 16.41; C140 12.04 8.60 15.51; C141 11.97 9.35 17.79; H142 11.74 11.77 16.75; H143 11.68 11.22 14.99; H144 12.37 7.61 15.80; H145 11.99 8.80 14.44; H146 12.28 8.37 18.15; H147 12.00 10.14 18.53; C148 8.95 11.36 15.32; O149 8.73 12.42 15.68; C150 9.13 10.22 17.87; O151 8.59 10.74 18.74; C152 9.70 7.61 17.21; O153 9.56 6.57 17.69", "the surface after the step": "Si83 9.02 9.07 12.83; O119 8.88 8.52 14.38; C123 7.83 7.56 14.63; Ru137 9.97 9.02 16.36; C138 10.98 10.98 15.85; C139 11.81 9.95 16.38; C140 12.05 8.81 15.56; C141 11.49 9.62 17.75; H142 10.68 11.79 16.50; H143 11.01 11.20 14.79; H144 12.61 7.97 15.97; H145 12.08 8.93 14.49; H146 12.01 8.79 18.22; H147 11.20 10.42 18.42; C150 8.48 9.74 17.25; O151 7.63 10.22 17.87; C152 9.79 7.29 17.08; O153 9.77 6.28 17.63"}}], "rates": {"about": "Rates are by transition-state theory, from each named method's energies on r²SCAN+rVV10's structures, with a value for each temperature. The spread is the range of the methods' logarithms. rev-vdW-DF2 and optB88-vdW are close kin, so their agreement shows little. Gases are ideal, with their translation, rigid rotation, symmetry number and spin. Calculated vibrations are r²SCAN+rVV10's harmonic ones, of the whole molecule and of the surface's light atoms that it engages. A small imaginary one counts as real, and any under 50 cm⁻¹ is raised to that. Every site is taken to cover 0.2 nm², to match the calculated one, to ignore its neighbours and to trap each molecule that strikes it while it's empty. Desorption follows from that by detailed balance. “At once” marks a constant over kT/h, about 10¹³ s⁻¹, where this theory fails and no spread is given. A reaction's rate is how fast an unreacted site is converted for good, if that were its only reaction. A product can fall back until its by-product leaves, or until a further step uses it up, which is assumed to take a second. Only the time that a site spends unreacted is counted, so a rate can exceed that step's. The rate includes the wait for a molecule, so it can't exceed the collisions, and methods that all reach that limit may still differ on the barrier. Tunnelling, other conformers and a weakly bound molecule's free gliding are left out, so the spread isn't the whole error. These are single steps on an ideal face, and not rates of growth.", "celsius": [150, 250, 350, 450], "gas_pressure_Pa": 10, "log10_collisions_with_a_site_per_second": [4.2, 4.2, 4.1, 4.1], "the_whole_molecule": {"vibrations": "calculated", "entropy_of_adsorption_J_per_mol_K_at_250_C_and_1_bar": -171, "desorption": {"log10_prefactor_per_second_at_250_C": 16.9, "arrhenius_activation_energy_eV_at_250_C": {"r²SCAN+rVV10": 0.41, "optB88-vdW": 0.55, "HSE06-D3(BJ)": 0.4, "ωB97M-V": 0.44}, "log10_rate_constant_per_second": {"r²SCAN+rVV10": [11.9, 12.9, "at once", "at once"], "rev-vdW-DF2": ["at once", "at once", "at once", "at once"], "optB88-vdW": [10.3, 11.6, 12.4, 13.0], "HSE06-D3(BJ)": [12.0, 13.0, "at once", "at once"], "ωB97M-V": [11.6, 12.6, "at once", "at once"]}}, "log10_share_of_sites_taken_if_it_did_not_react": {"r²SCAN+rVV10": [-7.7, -8.7, -9.4, -9.8], "rev-vdW-DF2": [-9.0, -9.8, -10.3, -10.6], "optB88-vdW": [-6.1, -7.4, -8.3, -8.9], "HSE06-D3(BJ)": [-7.8, -8.8, -9.5, -9.9], "ωB97M-V": [-7.3, -8.4, -9.1, -9.6], "spread": [2.9, 2.4, 2.0, 1.7]}}, "reactions": [{"equation": "Ru(tmm)(CO)₃ → Ru(tmm)(CO)₂* + CO", "vibrations": "calculated", "over_its_transition_state_from_the_bound_molecule": {"log10_prefactor_per_second_at_250_C": 12.9, "arrhenius_activation_energy_eV_at_250_C": {"r²SCAN+rVV10": 1.78, "rev-vdW-DF2": 1.86, "optB88-vdW": 1.73, "HSE06-D3(BJ)": 1.86, "ωB97M-V": 1.65}, "log10_rate_constant_per_second": {"r²SCAN+rVV10": [-8.4, -4.3, -1.6, 0.4], "rev-vdW-DF2": [-9.3, -5.1, -2.2, -0.1], "optB88-vdW": [-7.8, -3.8, -1.1, 0.8], "HSE06-D3(BJ)": [-9.3, -5.1, -2.2, -0.1], "ωB97M-V": [-6.8, -3.0, -0.5, 1.4], "spread": [2.5, 2.1, 1.7, 1.5]}}, "log10_reverse_rate_constant_per_second": {"r²SCAN+rVV10": [8.2, 8.9, 9.4, 9.7], "rev-vdW-DF2": [8.7, 9.3, 9.8, 10.1], "optB88-vdW": [8.5, 9.2, 9.6, 9.9], "HSE06-D3(BJ)": [7.6, 8.5, 9.0, 9.4], "ωB97M-V": [6.3, 7.4, 8.1, 8.7], "spread": [2.4, 1.9, 1.7, 1.4]}, "desorption_of_its_by_product": "at once", "log10_chance_that_a_colliding_molecule_reacts_before_it_leaves": {"r²SCAN+rVV10": [-20.3, -17.2, -15.1, -13.5], "rev-vdW-DF2": [-22.5, -19.0, -16.6, -14.8], "optB88-vdW": [-18.1, -15.4, -13.6, -12.2], "HSE06-D3(BJ)": [-21.4, -18.1, -15.8, -14.1], "ωB97M-V": [-18.3, -15.6, -13.7, -12.4], "spread": [4.4, 3.6, 3.0, 2.6]}, "log10_rate_per_site_per_second": {"r²SCAN+rVV10": [-16.1, -13.0, -10.9, -9.4], "rev-vdW-DF2": [-18.3, -14.9, -12.5, -10.7], "optB88-vdW": [-13.9, -11.3, -9.4, -8.1], "HSE06-D3(BJ)": [-17.2, -13.9, -11.7, -10.0], "ωB97M-V": [-14.1, -11.4, -9.6, -8.3], "spread": [4.4, 3.6, 3.1, 2.6]}}]}, "run_times": ["placing of the adsorbate's starts, by geometry alone: 4 s on 4 vCPUs (AMD EPYC).", "relaxations with a learned potential, and not DFT, 2 runs (153 atoms): 2 to 83 s each on one shared H100.", "anneals by molecular dynamics, and relaxations with a learned potential, and not DFT, 2 runs (151 to 153 atoms): 41 to 42 s each on one shared H100.", "search for poses with the learned potential PET-MAD-S 1.6.0 and D3 (153 atoms): 2,431 s on 16 vCPUs (AMD EPYC).", "r²SCAN+rVV10 relaxation, with the learned potential PET-MAD choosing the steps, 12 runs (136 to 153 atoms): 85 to 447 s each on 16 vCPUs (AMD EPYC, Intel Xeon).", "r²SCAN+rVV10 single point, with a search for lower electronic states, 9 runs (136 to 153 atoms): 62 to 270 s each on 16 vCPUs (AMD EPYC, Intel Xeon).", "r²SCAN+rVV10 relaxation of a molecule in the DFT code, with the learned potential PET-MAD choosing the steps, 2 runs (2 to 17 atoms): 25 to 42 s each on 8 vCPUs (AMD EPYC, Intel Xeon).", "r²SCAN+rVV10 single point of a molecule in the DFT code, with a search for lower electronic states, 2 runs (2 to 17 atoms): 16 to 45 s each on 8 vCPUs (AMD EPYC).", "search for the step's paths with the learned potential PET-MAD and D3(BJ) (153 atoms): 8,997 s on 16 vCPUs (AMD EPYC).", "first guesses at the step's saddles with the learned potential PET-MAD and D3(BJ) (153 atoms): 981 s on 16 vCPUs (AMD EPYC).", "searches for saddles and their ends with a learned potential, and not DFT, 3 runs (153 atoms): 61 to 499 s each on one shared H100.", "turning groups about their bonds, with no energies: 3 s on 4 vCPUs (AMD EPYC).", "checks of the proposed structures with the learned potential PET-MAD and D3(BJ) (153 atoms): 380 s on 8 vCPUs (Intel Xeon).", "r²SCAN+rVV10 search for saddles and their ends in the DFT code, with the learned potential PET-MAD choosing the steps (153 atoms): 1,314 s on 32 vCPUs (AMD EPYC).", "rev-vdW-DF2 single point of a molecule in the DFT code, with a search for lower electronic states, 2 runs (2 to 17 atoms): 15 to 36 s each on 8 vCPUs (AMD EPYC, Intel Xeon).", "optB88-vdW single point of a molecule in the DFT code, with a search for lower electronic states, 2 runs (2 to 17 atoms): 15 to 38 s each on 8 vCPUs (AMD EPYC, Intel Xeon).", "HSE06-D3(BJ) single point of a molecule in the DFT code, with a search for lower electronic states (17 atoms): 16 s on one H200.", "ωB97M-V single point of a molecule in the DFT code, with a search for lower electronic states (17 atoms): 24 s on one H200.", "HSE06-D3(BJ) single point of a molecule in the DFT code, with a search for lower electronic states (2 atoms): 14 s on 8 vCPUs (Intel Xeon).", "ωB97M-V single point of a molecule in the DFT code, with a search for lower electronic states (2 atoms): 34 s on 8 vCPUs (Intel Xeon).", "rev-vdW-DF2 single point, with a search for lower electronic states, 2 runs (136 to 153 atoms): 54 to 118 s each on 16 vCPUs (AMD EPYC, Intel Xeon).", "optB88-vdW single point, with a search for lower electronic states, 2 runs (136 to 153 atoms): 70 to 113 s each on 16 vCPUs (Intel Xeon).", "HSE06-D3(BJ) single point, with a search for lower electronic states, 2 runs (136 to 153 atoms): 189 to 683 s each on 16 vCPUs (AMD EPYC, Intel Xeon).", "ωB97M-V single point, with a search for lower electronic states (136 atoms): 488 s on 16 vCPUs (AMD EPYC).", "rev-vdW-DF2 single points on 4 structures in the DFT code, with a search for lower electronic states (153 atoms): 625 s on 16 vCPUs (Intel Xeon).", "optB88-vdW single points on 4 structures in the DFT code, with a search for lower electronic states (153 atoms): 632 s on 16 vCPUs (Intel Xeon).", "HSE06-D3(BJ) single points on 4 structures in the DFT code, with a search for lower electronic states (153 atoms): 1,153 s on 16 vCPUs (AMD EPYC).", "a run of the DFT code that needed more memory, 2 runs (151 to 153 atoms): 1,549 to 1,805 s each on 16 vCPUs (Intel Xeon).", "ωB97M-V single points on 4 structures in the DFT code, with a search for lower electronic states (153 atoms): 2,202 s on 32 vCPUs (AMD EPYC).", "r²SCAN+rVV10 force constants by finite differences in the DFT code, 9 runs (136 to 153 atoms): 76 to 2,848 s each on 16 vCPUs (AMD EPYC, Intel Xeon).", "r²SCAN+rVV10 force constants by finite differences in the DFT code, 2 runs (2 to 17 atoms): 51 to 810 s each on 8 vCPUs (AMD EPYC, Intel Xeon).", "ωB97M-V single point, with a search for lower electronic states (153 atoms): 924 s on 32 vCPUs (Intel Xeon)."]}